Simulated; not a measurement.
{"formula": "Ca3Si3O8(OH)2", "space_group": "P-1", "property": "Bader charges", "method": {"name": "r²SCAN, with Bader's analysis of the density", "program": "our DFT code", "known_error": "In our tests on over 100 crystals, our DFT code's and VASP's mean charges of an element differed by 0.01 e in the median, and by about 0.3 e at most, in perchlorates, where our DFT code's match a calculation with all the electrons."}, "notes": ["Sites are numbered by element in the order of the structure's list, and are given only where an element's atoms differ by 0.05 e or more.", "A Bader charge is not an oxidation state: in a salt it's usually smaller, and in an alloy it also counts how the atoms share the space.", "Our own script averages the atoms' charges, and gives any maximum of the density on a bond between two like atoms of a non-metal or metalloid to those atoms.", "The remaining notes are on the crystal's structure and ground state.", "The gap in r²SCAN is typically 20 to 30% too narrow, by our tests."], "structure": {"cell": {"a": 6.805, "b": 6.953, "c": 9.473, "alpha": 95.74, "beta": 108.68, "gamma": 95}, "sites": [["Ca", "2i", 0.1825, 0.2792, 0.3446], ["Ca", "2i", 0.2427, 0.096, 0.6801], ["Ca", "2i", 0.2676, 0.847, 0.0082], ["H", "2i", 0.0211, 0.4006, 0.6538], ["H", "2i", 0.0862, 0.4694, 0.8796], ["Si", "2i", 0.2705, 0.8023, 0.3759], ["Si", "2i", 0.2762, 0.304, 0.0489], ["Si", "2i", 0.3289, 0.6239, 0.661], ["O", "2i", 0.089, 0.1919, 0.0884], ["O", "2i", 0.0899, 0.6079, 0.2947], ["O", "2i", 0.1477, 0.9748, 0.4193], ["O", "2i", 0.1972, 0.7697, 0.7254], ["O", "2i", 0.2061, 0.4079, 0.5926], ["O", "2i", 0.2118, 0.5008, 0.9693], ["O", "2i", 0.3661, 0.1594, 0.9481], ["O", "2i", 0.4015, 0.8559, 0.2706], ["O", "2i", 0.4136, 0.7212, 0.5323], ["O", "2i", 0.4466, 0.3949, 0.2136]], "relaxed_in": "r²SCAN", "starting_structure": "a measured one from the Crystallography Open Database"}, "values": {"mean_charges_e": {"Ca": 1.64, "H": 0.64, "Si": 3.31, "O": -1.61}, "charges_of_unlike_sites_e": {"O1": -1.62, "O2": -1.52, "O3": -1.63, "O4": -1.63, "O5": -1.6, "O6": -1.5, "O7": -1.63, "O8": -1.62, "O9": -1.7, "O10": -1.7}, "mean_basin_volumes_Å3": {"Ca": 12.0, "H": 1.3, "Si": 2.8, "O": 16.2}}, "ground_state": {"method": "r²SCAN", "program": "our DFT code", "energy_above_hull_meV_per_atom": 0, "magnetic_order": "none"}, "run_times": {"this_property": ["Our DFT code, r²SCAN single point with Bader charges (36 atoms, 96 k-points): 38 s on 16 vCPUs (AMD EPYC)."]}}